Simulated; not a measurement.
{"formula": "BaGd2ZnO5", "space_group": "Pnma", "property": "relaxed structure and ground state", "method": {"name": "BLYP", "program": "dft", "in_general": "The crystal is relaxed with density functional theory in a plane-wave PAW code, using BLYP, a GGA functional, with spin. DFT starts from a learned potential's guess (PET-MAD or PET-OMat) where that lies near the starting structure, and from the starting structure too where the guess goes far. A few collinear magnetic orders are tried wherever a moment survives, and the relaxation keeps the starting symmetry unless such an order lowers it. All this is at 0 K, for perfectly ordered crystals, without zero-point energy, spin–orbit coupling, a Hubbard U or long-range dispersion forces."}, "values": {"volume_Å3_per_atom": 15.19, "density_g_per_cm3": 7.26, "formation_energy_eV_per_atom": -2.915, "band_gap_eV": 2.63, "least_direct_gap_eV": 2.67, "magnetic_order": "ferrimagnetic", "net_spin_moment_μB_per_formula_unit": 0.0, "largest_atomic_spin_moment_μB": 6.81}, "structure": {"cell": {"a": 12.709, "b": 5.874, "c": 7.323}, "sites": [["Ba", "4c", 0.1019, 0.25, 0.0769], ["Gd", "4c", 0.2081, 0.25, 0.615], ["Gd", "4c", 0.4259, 0.25, 0.8963], ["Zn", "4c", 0.3522, 0.25, 0.3071], ["O", "4c", 0.4021, 0.25, 0.5678], ["O", "8d", 0.0668, 0.5034, 0.6623], ["O", "8d", 0.2244, 0.0026, 0.352]], "relaxed_in": "BLYP", "starting_structure": "a measured one from the Crystallography Open Database", "before_relaxation": {"space_group": "Pnma", "cell": {"a": 12.497, "b": 5.776, "c": 7.16}, "sites": [["Ba", "4c", 0.0994, 0.25, 0.0758], ["Gd", "4c", 0.2075, 0.25, 0.6194], ["Gd", "4c", 0.4253, 0.25, 0.898], ["Zn", "4c", 0.351, 0.25, 0.3095], ["O", "4c", 0.3993, 0.25, 0.5745], ["O", "8d", 0.0684, 0.5058, 0.6685], ["O", "8d", 0.2219, 0.0032, 0.3558]]}}, "measured": ["Measured at an unlisted temperature: a = 12.497 Å, b = 5.776 Å and c = 7.160 Å (Nakamura et al., Journal of the Ceramic Society of Japan 126, 292, 2018; COD 1549362). The relaxed volume is 5.8% larger. In the measured cell, the relaxed fractional coordinates put every atom within 0.06 Å of its measured place."], "notes_on_the_results": {"notes": ["Relaxed BaGd₂ZnO₅: space group Pnma, 36 atoms in the primitive cell, 15.19 Å³ per atom, 7.26 g/cm³", "Neighbours: Ba has 11 O at 2.75 to 3.41 Å and 1 Zn at 3.29 Å. Gd1 and Gd2 have 7 O at 2.36 to 2.49 Å and 1 Zn at 2.90 to 3.15 Å. Zn has 5 O (1 at 2.01, 2 at 2.07 and 2 at 2.20 Å) and 2 Gd at 2.90 and 3.15 Å [ZnO₅ square pyramid]. O1 has 1 Zn at 2.01 Å, 2 Gd at 2.42 and 2.49 Å and 3 Ba (1 at 2.75 and 2 at 2.94 Å). O2 and O3 have 1 Zn at 2.07 to 2.20 Å, 3 Gd at 2.36 to 2.44 Å and 2 Ba at 2.93 to 3.41 Å. The shortest Gd–Gd distance is 3.45 Å and Ba–Gd 3.64 Å.", "Formation energy: −2.915 eV per atom, from bcc Ba (space group Im-3m), hcp Gd (space group P6_3/mmc, antiferromagnetic in BLYP, unlike the real metal), hcp Zn (space group P6_3/mmc) and O₂ molecules.", "Magnetism: ferrimagnetic, with no net moment. Its opposed Gd moments are equal, as in an antiferromagnet, and it counts as ferrimagnetic only because no symmetry relates their sites. Spins are opposed in all of the Gd1–Gd2 pairs at 3.45 Å and in all at 3.59 Å. The pairs that O bridges at over 140° are Gd–O–Gd at 4.81 Å (164°), all parallel. The moments within atomic spheres, whose radii are about 0.4 of each atom's shortest bond and so grow with it, are Gd1 6.80, Gd2 −6.81 μB.", "This is the lowest state found from 52 collinear starts. On the structure relaxed from parallel spins, rougher runs with fewer k-points give the states these energies in meV per Gd, by the share of pairs that are opposed: this order (all of Gd1–Gd2 at 3.45 Å, all at 3.59 Å, all at 3.75 Å, none of Gd1–Gd1 at 4.81 Å and all of Gd1–Gd2 at 5.95 Å), −4.6; all of Gd1–Gd2 at 3.45 Å, all at 3.59 Å, half at 3.75 Å, half of Gd1–Gd1 at 4.81 Å and all of Gd1–Gd2 at 5.95 Å, −4.4; all of Gd1–Gd2 at 3.45 Å, all at 3.59 Å, half at 3.75 Å, half of Gd1–Gd1 at 4.81 Å and none of Gd1–Gd2 at 5.95 Å, −4.4; all of Gd1–Gd2 at 3.45 Å, all at 3.59 Å, none at 3.75 Å, all of Gd1–Gd1 at 4.81 Å and all of Gd1–Gd2 at 5.95 Å, −4.0; parallel, 0. With the full k-points, and relaxed only where that promised a gain, this state lies 4.6 meV per Gd below parallel spins. This order promised next to none, so its structure is the one to which the parallel start relaxed. The list leaves out further states, from −4.2 up.", "Band gap (BLYP): 2.63 eV, from the top of the valence bands at Γ in the spin of the negative moments to the bottom of the conduction bands at Γ in the other. The least direct gap within one spin is 2.67 eV, at Γ."]}, "run_times": {"this_calculation": ["The learned potential PET-OMat, first guess at the structure, which DFT may not use (36 atoms): 7 s on 4 vCPUs (AMD EPYC).", "BLYP single point, 46 runs (36 atoms, spin-polarised): from 17 s (12 k-points, light settings) to 60 s (16 k-points) on 4 vCPUs (AMD EPYC), summing to 23 min.", "BLYP single point, 11 runs (spin-polarised): from 11 s (72 atoms, 8 k-points, light settings) to 58 s (36 atoms, 105 k-points) on 16 vCPUs, summing to 4.6 min.", "BLYP relaxation (36 atoms, 16 k-points, spin-polarised, 7 steps): 31 s on 16 vCPUs (AMD EPYC).", "BLYP single point with band energies, 5 runs (36 atoms, 105 k-points, spin-polarised): from 35 s (bands at 12 k-points) to 70 s (bands at 58 k-points) on 16 vCPUs, summing to 4.0 min.", "Together these used 4.0 vCPU-hours."]}}